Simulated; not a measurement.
{"formula": "NiP3O9", "space_group": "Pccn", "property": "electric field gradients and quadrupole couplings", "method": {"name": "r²SCAN+U (U = 2.4 eV on Ni)", "program": "our DFT code", "known_error": "In our tests on 74 crystals, none a known magnet or with a U, 83 quadrupole couplings lay typically 10% from the measured ones, but small ones can be far off, and in four salts with nearly degenerate d orbitals Fe's Mössbauer splittings were mostly 1.6 to 3 times too large."}, "notes": ["The gradients are for atoms at rest. Vzz is the tensor's principal value of largest size. A coupling is the size of eQVzz/h, for the isotope's tabulated quadrupole moment Q (Stone, IAEA, INDC(NDS)-0833, 2021). A site's number counts its element's sites in the structure's order.", "The gradient at Ni is less sure than the known error says. In our repeats of gradients over 0.3 × 10²¹ V/m² that passed our other checks, our DFT code's and VASP's sizes differed by over a quarter at 17 of 48 sites of Ni and 12 of 44 of Ir, against 4% of all others.", "The gradients are those of the magnetic state, whose order, uneven filling of the orbitals or slight distortion can give a site a gradient or an asymmetry that the structure's symmetry forbids. Where it makes a site's atoms differ, the largest is given. An NQR line leaves out the hyperfine field of that order, which would split it.", "The remaining notes are on the crystal's structure and ground state.", "In our tests on oxides, the gap in r²SCAN with a U missed measured ones by 0.5 eV on average, and was about as often too wide as too narrow.", "r²SCAN+U can choose the wrong magnetic order, or give one to a crystal that really has none."], "caution": "The crystal's structure or ground state is in some doubt; see the notes after the results.", "values": {"sites": {"Ni": {"Vzz_1e21_V_per_m2": -6.46, "asymmetry": 0.41, "isotope": "61Ni", "quadrupole_coupling_size_MHz": 25.3, "highest_NQR_line_MHz": 13.0}, "P1": {"Vzz_1e21_V_per_m2": -5.67, "asymmetry": 0.31}, "P2": {"Vzz_1e21_V_per_m2": -6.44, "asymmetry": 0.65}, "O1": {"Vzz_1e21_V_per_m2": 13.5, "asymmetry": 0.47, "Vzz_axis": "at 27° to its shortest bond (to P)", "isotope": "17O", "quadrupole_coupling_size_MHz": 8.34, "highest_NQR_line_MHz": 2.41}, "O2": {"Vzz_1e21_V_per_m2": 15.1, "asymmetry": 0.15, "Vzz_axis": "at 16° to its shortest bond (to P)", "isotope": "17O", "quadrupole_coupling_size_MHz": 9.35, "highest_NQR_line_MHz": 2.79}, "O3": {"Vzz_1e21_V_per_m2": 11.4, "asymmetry": 0.51, "Vzz_axis": "at 20° to its shortest bond (to P)", "isotope": "17O", "quadrupole_coupling_size_MHz": 7.04, "highest_NQR_line_MHz": 2.02}, "O4": {"Vzz_1e21_V_per_m2": 11.0, "asymmetry": 0.46, "Vzz_axis": "at 19° to its shortest bond (to P)", "isotope": "17O", "quadrupole_coupling_size_MHz": 6.84, "highest_NQR_line_MHz": 1.97}, "O5": {"Vzz_1e21_V_per_m2": 8.92, "asymmetry": 0.26, "Vzz_axis": "towards a neighbouring P", "isotope": "17O", "quadrupole_coupling_size_MHz": 5.52, "highest_NQR_line_MHz": 1.64}}}, "structure": {"cell": {"a": 6.326, "b": 10.496, "c": 9.435}, "sites": [["Ni", "4a", 0, 0, 0], ["P", "4c", 0.25, 0.25, 0.075], ["P", "8e", 0.1362, 0.6329, 0.7872], ["O", "4d", 0.25, 0.75, 0.2092], ["O", "8e", 0.0916, 0.1908, 0.6846], ["O", "8e", 0.1135, 0.5243, 0.6844], ["O", "8e", 0.1507, 0.1523, 0.9809], ["O", "8e", 0.2425, 0.6004, 0.9221]], "relaxed_in": "r²SCAN+U (U = 2.4 eV on Ni)", "starting_structure": "a calculated one from the Alexandria database"}, "ground_state": {"method": "r²SCAN+U", "program": "our DFT code", "energy_above_hull_meV_per_atom": 48, "magnetic_order": "antiferromagnetic"}, "notes_on_the_results": {"notes": ["By Löwdin's projections, O1's p orbital along the axis of Vzz holds 1.47 electrons, and the two across it 1.80 each on average; O2's p orbital along the axis of Vzz holds 1.48 electrons, and the two across it 1.82 each on average; O3's p orbital along the axis of Vzz holds 1.52 electrons, and the two across it 1.77 each on average. These counts move charge from anions to cations, so they compare only between sites with like neighbours, and to about 0.03 electron. In our tests such counts followed large changes of a gradient, but not always those of about 10%.", "The remaining notes are on the crystal's structure and ground state.", "The electrons with a U may settle in several states, and this is the lowest that a search found in this cell."]}, "run_times": {"this_property": ["Our DFT code, r²SCAN+U single point with electric field gradients (52 atoms, 60 k-points, spin-polarised): 1.7 min on 16 vCPUs (AMD EPYC).", "Our DFT code, r²SCAN+U single point (52 atoms, 60 k-points, spin-polarised): 1.9 min on 16 vCPUs (AMD EPYC).", "Together these used 57 vCPU-minutes."]}}